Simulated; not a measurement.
{"formula": "Cu3Fe4(PO4)6", "space_group": "P-1", "property": "refractive index and optical absorption", "method": {"name": "r²SCAN+U by independent particles, moved to HSE06's gap, without excitons, local fields, phonons or spin–orbit coupling", "program": "dft", "known_error": "We have no test on magnets, and in our tests on 54 other crystals with direct gaps over 1.2 eV, it missed the refractive index measured below the gap by 3% on average."}, "notes": ["The onsets share the error of HSE06's gap. In our tests on 44 magnetic insulators of 3d metals, HSE06 missed the measured gap, mostly an edge of absorption, by 0.7 eV on average, and was usually too wide.", "The remaining notes are on the crystal's structure and ground state.", "r²SCAN+U can choose the wrong magnetic order, or give one to a crystal that really has none."], "caution": "Some of these results are doubtful; see the notes after them.", "values": {"refractive_index_at_long_wavelengths": 1.81, "electronic_permittivity": 3.26, "refractive_index_at_589_nm": 1.84, "refractive_index_at_589_nm_by_polarisation": {"at 43° from c": 1.78, "at 41° from b": 1.87, "at 49° from b": 1.88}, "birefringence_at_long_wavelengths": 0.084, "birefringence_at_589_nm": 0.098, "abbe_number": 29, "onset_of_direct_absorption_at_1_per_μm_eV": 3.7, "onset_above_band_gap_eV": 0.17, "onset_of_direct_absorption_at_10_per_μm_eV": 4.78, "direct_absorption_at_589_nm_per_μm": 0, "efficiency_of_an_ideal_solar_cell_0.5_μm_thick_by_direct_absorption_percent": 0.3}, "structure": {"cell": {"a": 6.269, "b": 7.871, "c": 9.348, "alpha": 105.53, "beta": 106.68, "gamma": 101.16}, "sites": [["Cu", "1a", 0, 0, 0], ["Cu", "2i", 0.2591, 0.7986, 0.265], ["Fe", "2i", 0.0452, 0.7202, 0.5213], ["Fe", "2i", 0.3879, 0.447, 0.118], ["P", "2i", 0.0945, 0.6012, 0.8343], ["P", "2i", 0.2309, 0.1468, 0.7728], ["P", "2i", 0.4067, 0.2289, 0.3782], ["O", "2i", 0.0219, 0.1983, 0.6743], ["O", "2i", 0.0698, 0.5565, 0.6573], ["O", "2i", 0.1223, 0.528, 0.1587], ["O", "2i", 0.1167, 0.7981, 0.9207], ["O", "2i", 0.2042, 0.9461, 0.7013], ["O", "2i", 0.2272, 0.1924, 0.9455], ["O", "2i", 0.2514, 0.2749, 0.4723], ["O", "2i", 0.2961, 0.0356, 0.2503], ["O", "2i", 0.3093, 0.5437, 0.9162], ["O", "2i", 0.3562, 0.7492, 0.4996], ["O", "2i", 0.4403, 0.3626, 0.288], ["O", "2i", 0.4628, 0.2646, 0.7767]], "relaxed_in": "r²SCAN+U (U = 2.5 eV on Fe)", "starting_structure": "a calculated one from the Open Quantum Materials Database"}, "ground_state": {"method": "r²SCAN+U", "program": "dft", "energy_above_hull_meV_per_atom": 0, "magnetic_order": "antiferromagnetic"}, "notes_on_the_results": {"notes": ["Every transition is moved up by 2.51 eV, which makes the least direct gap 3.54 eV, as in HSE06. That is also its band gap, to within 0.02 eV.", "The transition across r²SCAN+U's least direct gap is forbidden or nearly so: its Kane energy 2|p|²/m is under 0.01 eV. No transition at that point up to 3.0 eV higher has a mean Kane energy of 1 eV.", "Some polarisation reaches 1 per μm at 3.67 eV, but from 3.78 to 3.95 eV none does, and only at 4.00 eV do they all. The first polarisation lies at 38° from c and the last at 52° from b, 90° apart. In between, the strongest absorption falls back to 0.01 per μm, at 3.83 eV.", "Up to 11 eV, the mean ε₂, smoothed by 0.1 eV, has peaks of 2.4 at 5.5 eV and 2.3 at 6.6 eV.", "The shift exceeds the gap that it corrects, so the strength of the absorption near the edge is uncertain. Where that absorption is strong, the index is uncertain too, even at long wavelengths. In a magnet one shift for all transitions is crude, and those within an ion's own shell, which colour many such crystals, are missing.", "A weaker band lies below the main absorption, and the onset at 1 per μm may be either's.", "The remaining notes are on the crystal's structure and ground state.", "The crystal has moments on Cu, which has no U, and in our tests on such compounds the gap in r²SCAN+U was typically a third of HSE06's."]}, "run_times": {"this_property": ["HSE06 single point with band energies (74 atoms, 6 k-points, bands at 6 k-points, spin-polarised): 88 s on 32 vCPUs (AMD EPYC).", "r²SCAN+U single point with independent-particle optics (74 atoms, 60 k-points, 524 bands, k·p interpolation between the k-points, spin-polarised): 7.5 min on 16 vCPUs (AMD EPYC).", "r²SCAN+U single point with independent-particle optics (74 atoms, 60 k-points, 1 k-point for the optics, 130 empty bands, spin-polarised): 8.5 min on 16 vCPUs (AMD EPYC).", "Together these used 5.1 vCPU-hours."]}}